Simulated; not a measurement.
{"formula": "KCeS2", "space_group": "R-3m", "property": "infrared spectrum", "method": {"name": "r²SCAN+rVV10, from the harmonic vibrations at Γ and the Born charges, with those charges from Berry phases, and with the electronic permittivity in HSE06", "program": "dft", "known_error": "In our tests of r²SCAN on 200 measured infrared and Raman lines of 41 crystals, half of the frequencies were within 1.6% and nine in ten within 7%, soft ones worst, but no intensity was compared with a measurement; none of those tests was on a magnet."}, "notes": ["By symmetry, the optical modes are A1g + Eg, seen in Raman spectra alone; and 2A2u + 2Eu, seen in infrared spectra alone.", "Only a few kinds of bond are examined in naming a mode's motion, so it may also stretch others.", "The lines are at their harmonic, transverse frequencies. Stability away from Γ wasn't calculated. Intensities are areas, averaged over directions and for a mole of the formula as it's written. A relative one has the largest as 100, and is null where symmetry forbids the line. Brackets give the direction of the field that is absorbed. Only the main shares of the kinetic energy are given.", "The remaining notes are on the crystal's structure and ground state.", "r²SCAN leaves the 4f electron of trivalent Ce at the Fermi level, which can make an insulator a metal. A partly filled 4f shell has several states in r²SCAN, and a calculation can end in one that is up to 0.1 eV per atom above the lowest.", "r²SCAN+rVV10 can choose the wrong magnetic order, or give one to a crystal that really has none."], "caution": "Some of these results are doubtful; see the notes after them.", "values": {"infrared_active_lines": 4, "strongest_line_cm-1": 180, "its_intensity_km_per_mol": 1159, "total_intensity_km_per_mol": 1443, "highest_polar_longitudinal_frequency_cm-1": 298, "lines": [{"frequency_cm-1": 103, "symmetry": "Eu (⊥ c)", "relative_intensity": 0, "raman_active": false, "kinetic_energy": "K 77%, Ce 23%"}, {"frequency_cm-1": 161, "symmetry": "A2u (∥ c)", "relative_intensity": 8, "raman_active": false, "kinetic_energy": "K 84%"}, {"frequency_cm-1": 180, "symmetry": "Eu (⊥ c)", "relative_intensity": 100, "raman_active": false, "kinetic_energy": "S 74%, Ce 19%", "motion": "stretches Ce–S"}, {"frequency_cm-1": 196, "symmetry": "Eg", "relative_intensity": null, "raman_active": true, "kinetic_energy": "S 100%", "motion": "stretches Ce–S"}, {"frequency_cm-1": 226, "symmetry": "A2u (∥ c)", "relative_intensity": 16, "raman_active": false, "kinetic_energy": "S 66%, Ce 33%", "motion": "stretches Ce–S"}, {"frequency_cm-1": 250, "symmetry": "A1g", "relative_intensity": null, "raman_active": true, "kinetic_energy": "S 100%"}]}, "structure": {"cell": {"a": 4.219, "c": 21.747}, "sites": [["K", "3a", 0, 0, 0], ["Ce", "3b", 0, 0, 0.5], ["S", "6c", 0, 0, 0.2368]], "relaxed_in": "r²SCAN+rVV10", "starting_structure": "a calculated one from the Materials Project"}, "ground_state": {"method": "r²SCAN+rVV10", "program": "dft", "energy_above_hull_meV_per_atom": 0, "magnetic_order": "ferromagnetic", "kind_of_order_is_decided_in_this_method": false}, "notes_on_the_results": {"notes": ["The field's k-mesh was a little too coarse. So HSE06's response is corrected by half of the change that PBEsol+U shows from that mesh to a converged one, since HSE06's electronic permittivity changed by about that share in our tests. Uncorrected, the mean electronic permittivity is 4.29. In our tests HSE06's electronic permittivity was 5% below the measured one in MnO, and 7 to 25% below PBEsol+U's in four oxides.", "The Born charges, as means over directions and each element's atoms, are 1.21 for K, 3.50 for Ce and −2.36 for S. A line's dipole needn't follow from the mean Born charges, since their principal values run from 1.01 to 1.61 for K, from 1.92 to 4.29 for Ce and from −2.65 to −1.77 for S.", "The remaining notes are on the crystal's structure and ground state.", "The magnetic order is undecided, since the lowest states are too close to rank with confidence.", "The gap depends on the order: in r²SCAN+rVV10 and on the same k-points, another state, with opposed spins and no net moment, has a gap that is 0.07 eV wider.", "Beside the open 4f shell of trivalent Ce, the gap in r²SCAN+rVV10 usually opens at the 4f levels, and one of this size was typically a third of HSE06's in our tests."]}, "run_times": {"this_property": ["r²SCAN+rVV10 finite-difference Γ-point phonons with their ground state (4 atoms, 242 k-points, spin-polarised): 1.7 min on 16 vCPUs (AMD EPYC).", "r²SCAN+rVV10 single point with Berry-phase polarisation (4 atoms, 9×9×9 k-mesh, spin-polarised): 50 s on 4 vCPUs (AMD EPYC).", "r²SCAN+rVV10 single point with Berry-phase polarisation, 4 runs (4 atoms, 9×9×9 k-mesh, spin-polarised): 31 to 41 s each on 16 vCPUs (AMD EPYC), summing to 2.5 min.", "HSE06 single point (4 atoms, 75 k-points, spin-polarised): 35 s on 16 vCPUs (AMD EPYC).", "HSE06 DFPT permittivity and Born charges with their ground state (4 atoms, 75 k-points, spin-polarised): 4.5 min on 16 vCPUs (AMD EPYC).", "PBEsol+U single point, 9 runs (4 atoms, spin-polarised): from 4 s (49 k-points, light settings) to 87 s (108 k-points) on 4 vCPUs (AMD EPYC), summing to 5.2 min.", "PBEsol+U search for the lowest filling of the orbitals, 2 runs (4 atoms, 25 k-points, spin-polarised, light settings): 3 to 29 s each on 4 vCPUs (AMD EPYC).", "PBEsol+U single point with band energies, 2 runs (4 atoms, 392 k-points, spin-polarised): 15 s (bands at 8 k-points) and 19 s (bands at 68 k-points) on 4 vCPUs (AMD EPYC).", "PBEsol+U DFPT permittivity and Born charges with their ground state, 2 runs (4 atoms, spin-polarised): 31 s (75 k-points) and 2.3 min (196 k-points, 256-point k-mesh for the field's response in a reduced basis, 672-point k-mesh for the sum of the electric susceptibility) on 4 vCPUs (AMD EPYC).", "Together these used 3.1 vCPU-hours."]}}